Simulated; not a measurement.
{"material": "amorphous Zr₅₅Y₄₅ oxide", "family": "amorphous high-κ oxides", "design": {"base": "Y", "second": "Zr", "second_percent": 55, "third": null, "third_percent": 0, "fourth": null, "fourth_percent": 0, "nitrogen": 0}, "nominal_atomic_percent": {"O": 63.96, "Y": 16.22, "Zr": 19.82}, "method": "The learned potential PET-MAD-S 1.6 cooled 6 melts of about 99 atoms (starting temperature 4000 to 4400 K) at 96 to 820 K/ps, with its pressure corrected to DFT's, to 45% of their starting temperature, and then to 300 K in a few ps. r²SCAN+rVV10 then relaxed each glass's atoms and volume at 0 K. Springs kept the hot anions from pairing. So fast a quench leaves more disorder than a real glass has, and the composition may really crystallise or unmix. VASP then calculated the cells in r²SCAN+rVV10 at one k-point, without spin. A cell counts as relaxed if no force is over 0.15 eV/Å. A learned potential proposes how the ions follow a strain or a field, and directions in which it slides are pinned. That can leave one cell's modulus a fifth too high. The moduli are Voigt's averages, an upper bound. Neighbours are counted within 1.32 times the cation's usual distance to its three nearest anions, and their means are over the cations. The mean bond length averages each kind of bond's median. The formation energy is from the elements' crystals and molecules, whose runs had their own cutoff and k-meshes, with no correction. The electrons' responses are plain r²SCAN's. The spectrum is of independent electrons on a finer mesh, with the empty bands raised by HSE06's shift. Tauc's line is fitted where α is 30,000 to 200,000 per cm, and no gap is given where it ends well below the cells' lowest transitions. The index is at 633 nm, from ε∞ in a finite field, with that spectrum's dispersion.", "check_against_measurements": {"summary": "Against measurements on dense films and bulk glasses of oxides and oxynitrides, this method's mean error, and its root-mean-square error in a change, were: density 1% low and 5% (45 cases); Young's modulus 18% low and 21% (29 cases); index 1% high and 3% (34 cases); dielectric constant κ 3% low and 37% (76 cases); Tauc gap 13% low and 23% (31 cases, and 1 with no value). Over amorphous materials of all sorts, they were 1% high and 2% for 50 bond lengths, and 1% high and 13% for 53 coordination numbers. No formation energy or thermal conductivity was compared.", "properties": {"density": {"bar": "met", "least_change_taken_as_resolved": "12%"}, "Young's modulus": {"bar": "missed, with an error in a change of 21% (23% among films), against a bar of 11% and 64% for predicting no change", "least_change_taken_as_resolved": "26%"}, "refractive index": {"bar": "missed, with an error in a change of 4.1% among films, against a bar of 3.5% and 19% for predicting no change", "least_change_taken_as_resolved": "7%"}, "dielectric constant κ": {"bar": "missed, with an error in a change of 37% (45% among films), against a bar of 15% and 90% for predicting no change", "least_change_taken_as_resolved": "57%"}, "Tauc gap": {"bar": "missed, with an error in a change of 23%, against a bar of 9% and 39% for predicting no change", "least_change_taken_as_resolved": "26%"}, "mean bond length": {"bar": "missed, with an error in a change of 2.7% among films, against a bar of 2% and 22% for predicting no change", "least_change_taken_as_resolved": "4%"}, "mean coordination number": {"bar": "missed, with an error in a change of 13% (15% among films), against a bar of 10% and 69% for predicting no change", "least_change_taken_as_resolved": "17%"}}}, "known_limit": "In the comparison with measurements, five of nine films with much La or Zr had a calculated κ of 1.6 to 1.8 times the measured one, though two of LaLuO₃ had a third too little. So a rise in κ that comes from adding either may not be real.", "caution": "Some of these results are doubtful; see the notes after them.", "density_g_per_cm3": {"mean": 5.346, "standard_error": 0.054, "cells": 5}, "youngs_modulus_gpa": {"mean": 133.97, "standard_error": 3.261, "cells": 5}, "refractive_index": {"mean": 2.097, "standard_error": 0.017, "cells": 3}, "static_dielectric_constant": {"mean": 20.503, "standard_error": 1.305, "cells": 3}, "tauc_gap_ev": {"mean": 5.107, "standard_error": 0.052, "cells": 3}, "mean_coordination": {"mean": 6.514, "standard_error": 0.077, "cells": 5}, "mean_bond_length_angstrom": {"mean": 2.212, "standard_error": 0.002, "cells": 5}, "formation_energy_ev_per_atom": {"mean": -3.751, "standard_error": 0.005, "cells": 5}, "reuss_lower_bound_on_youngs_modulus_gpa": 121.768, "neighbours": {"O": {"Y": {"number": 1.717, "median_distance_angstrom": 2.317}, "Zr": {"number": 1.95, "median_distance_angstrom": 2.12}}, "Y": {"O": {"number": 6.825, "median_distance_angstrom": 2.317}}, "Zr": {"O": {"number": 6.263, "median_distance_angstrom": 2.12}}}, "spectrum": {"note": "Near and below the gap it includes the defect states that so fast a quench leaves.", "photon_energy_ev": [4.1, 4.6, 5.1, 5.6, 6.1, 6.6, 7.1, 7.6, 8.1], "epsilon_2": [0.0, 0.0, 0.036, 0.367, 1.314, 2.653, 4.041, 4.934, 5.354]}, "notes_on_the_results": {"remarks": ["3 of the 6 melts showed Bragg peaks at first, and ended amorphous only when cooled again, faster.", "1 of the 6 melts ended with crystallites or stacked layers, and is left out.", "HSE06's highest filled and lowest empty levels at Γ, which may be a defect's, lie 5.29, 4.86, 4.90 eV apart in the cells. It puts the six levels on each side of the gap 1.10 eV further apart, on average, than r²SCAN does.", "Tauc's line is fitted to the cells' mean r²SCAN spectrum of independent electrons, raised by that much, where α is 30,000 to 200,000 cm⁻¹. α first reaches 10,000 cm⁻¹ at 5.30 eV and 100,000 cm⁻¹ at 5.95 eV.", "The cells' own indices are 2.069, 2.094, 2.127, and those cells' mean density is 5.348 g/cm³."]}, "run_times": ["melt and quench on the learned potential PET-MAD-S 1.6 (with VASP's single points, to correct its pressure), 6 runs (97 to 100 atoms): 5,985 to 15,755 s each on 4 vCPUs (AMD EPYC).", "r²SCAN+rVV10 relaxation in VASP, 5 runs (97 to 100 atoms): 374 to 1,231 s each on 16 vCPUs (AMD EPYC, Intel Xeon).", "r²SCAN response to a field in VASP, 3 runs (100 atoms): 1,253 to 2,678 s each on 16 vCPUs (AMD EPYC, Intel Xeon).", "r²SCAN+rVV10 force constants in VASP, 3 runs (100 atoms): 407 to 789 s each on 16 vCPUs (AMD EPYC, Intel Xeon).", "r²SCAN+rVV10 elastic constants in VASP, 5 runs (97 to 100 atoms): 735 to 1,138 s each on 16 vCPUs (AMD EPYC, Intel Xeon).", "HSE06 levels in VASP, 3 runs (100 atoms): 254 to 319 s each on 16 vCPUs (AMD EPYC, Intel Xeon).", "r²SCAN optical spectrum in VASP, 3 runs (100 atoms): 941 to 1,376 s each on 16 vCPUs (AMD EPYC)."]}